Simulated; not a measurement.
{"formula": "InTa6Cl18", "space_group": "R-3", "property": "electric field gradients and quadrupole couplings", "method": {"name": "r²SCAN", "program": "dft", "known_error": "In our tests on 74 crystals, none a known magnet or with a U, 83 quadrupole couplings lay typically 10% from the measured ones, but small ones can be far off, and in four salts with nearly degenerate d orbitals Fe's Mössbauer splittings were mostly 1.6 to 3 times too large."}, "notes": ["The gradients are for atoms at rest. Vzz is the tensor's principal value of largest size. A coupling is the size of eQVzz/h, for the isotope's tabulated quadrupole moment Q (Stone, IAEA, INDC(NDS)-0833, 2021). A site's number counts its element's sites in the structure's order.", "Spin–orbit coupling is left out, which can move the gradients at and beside In and Ta. In our tests it moved some heavy elements' by next to nothing, and Bi's in Bi₂Se₃ by over half.", "The gradients are those of the magnetic state, whose order, uneven filling of the orbitals or slight distortion can give a site a gradient or an asymmetry that the structure's symmetry forbids. Where it makes a site's atoms differ, the largest is given. An NQR line leaves out the hyperfine field of that order, which would split it.", "The remaining notes are on the crystal's structure and ground state.", "r²SCAN can choose the wrong magnetic order, or give one to a crystal that really has none."], "caution": "The crystal's structure or ground state is in some doubt; see the notes after the results.", "structure": {"cell": {"a": 9.3, "c": 25.055}, "sites": [["In", "3a", 0, 0, 0], ["Ta", "18f", 0.0461, 0.1991, 0.5475], ["Cl", "18f", 0.024, 0.2367, 0.9417], ["Cl", "18f", 0.0493, 0.2522, 0.1676], ["Cl", "18f", 0.0531, 0.2338, 0.3889]], "relaxed_in": "r²SCAN", "starting_structure": "a guess, made by putting other elements into another crystal's structure, and relaxing or resizing it with learned potentials"}, "values": {"sites": {"In": {"Vzz_1e21_V_per_m2": -0.45, "asymmetry": 0.0, "isotope": "115In", "quadrupole_coupling_size_MHz": 8.33, "highest_NQR_line_MHz": 1.39}, "Ta": {"Vzz_1e21_V_per_m2": -13.0, "asymmetry": 0.05, "isotope": "181Ta", "quadrupole_coupling_size_MHz": 993, "highest_NQR_line_MHz": 213}, "Cl1": {"Vzz_1e21_V_per_m2": 16.1, "asymmetry": 0.44, "Vzz_axis": "at 18° to its shortest bond (to In)", "isotope": "35Cl", "quadrupole_coupling_size_MHz": 31.8, "highest_NQR_line_MHz": 16.4}, "Cl2": {"Vzz_1e21_V_per_m2": -8.56, "asymmetry": 0.53, "Vzz_axis": "at 89° to its shortest bond (to Ta)", "isotope": "35Cl", "quadrupole_coupling_size_MHz": 16.9, "highest_NQR_line_MHz": 8.84}, "Cl3": {"Vzz_1e21_V_per_m2": -8.4, "asymmetry": 0.53, "Vzz_axis": "at 90° to its shortest bond (to Ta)", "isotope": "35Cl", "quadrupole_coupling_size_MHz": 16.6, "highest_NQR_line_MHz": 8.67}}}, "ground_state": {"method": "r²SCAN", "program": "dft", "energy_above_hull_meV_per_atom": 2, "magnetic_order": "ferromagnetic", "kind_of_order_is_decided_in_this_method": false}, "notes_on_the_results": {"notes": ["By Löwdin's projections, Cl1's p orbital along the axis of Vzz holds 1.65 electrons, and the two across it 1.91 each on average; Cl2's p orbital along the axis of Vzz holds 1.85 electrons, and the two across it 1.71 each on average; Cl3's p orbital along the axis of Vzz holds 1.85 electrons, and the two across it 1.71 each on average. These counts move charge from anions to cations, so they compare only between sites with like neighbours, and to about 0.03 electron. In our tests such counts followed large changes of a gradient, but not always those of about 10%.", "The remaining notes are on the crystal's structure and ground state.", "In r²SCAN, a gap as narrow as this crystal's is often half the real one, or less."]}, "run_times": {"this_property": ["r²SCAN single point with electric field gradients (25 atoms, 4×4×4 k-mesh, spin-polarised): 66 s on 16 vCPUs (Intel Xeon).", "r²SCAN single point (25 atoms, 4×4×4 k-mesh, spin-polarised): 17 s on 16 vCPUs (AMD EPYC).", "Together these used 22 vCPU-minutes."]}}